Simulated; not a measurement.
{"formula": "TiVMnFe", "space_group": "P4mm", "property": "electric field gradients and quadrupole couplings", "method": {"name": "r²SCAN", "program": "dft", "known_error": "In our tests on 74 crystals, none a known magnet or with a U, 83 quadrupole couplings lay typically 10% from the measured ones, but small ones can be far off, and in four salts with nearly degenerate d orbitals Fe's Mössbauer splittings were mostly 1.6 to 3 times too large."}, "notes": ["The gradients are for atoms at rest. Vzz is the tensor's principal value of largest size. A coupling is the size of eQVzz/h, for the isotope's tabulated quadrupole moment Q (Stone, IAEA, INDC(NDS)-0833, 2021).", "The gradients are those of the magnetic state, whose order, uneven filling of the orbitals or slight distortion can give a site a gradient or an asymmetry that the structure's symmetry forbids. Where it makes a site's atoms differ, the largest is given. An NQR line leaves out the hyperfine field of that order, which would split it.", "The remaining notes are on the crystal's structure and ground state.", "r²SCAN puts the magnetic metals Cr, Fe and Co too low in energy beside many of their compounds, so one that has been made can seem unstable, most of all where that element is among its competing phases.", "r²SCAN can give a metal moments that are too large, or that the real one lacks, and can choose the wrong order."], "caution": "Some of these results are doubtful; see the notes after them.", "values": {"sites": {"Ti": {"Vzz_1e21_V_per_m2": 0.17, "asymmetry": 0.0, "isotope": "49Ti", "quadrupole_coupling_size_MHz": 1.03, "highest_NQR_line_MHz": 0.222}, "V": {"Vzz_1e21_V_per_m2": -0.55, "asymmetry": 0.0, "Vzz_axis": "along c", "isotope": "51V", "quadrupole_coupling_size_MHz": 0.688, "highest_NQR_line_MHz": 0.147}, "Mn": {"Vzz_1e21_V_per_m2": 0.47, "asymmetry": 0.0, "isotope": "55Mn", "quadrupole_coupling_size_MHz": 3.75, "highest_NQR_line_MHz": 1.13}, "Fe": {"Vzz_1e21_V_per_m2": -0.51, "asymmetry": 0.0}}}, "structure": {"cell": {"a": 2.967, "c": 6.056}, "sites": [["Ti", "1a", 0, 0, 0], ["V", "1a", 0, 0, 0.5046], ["Mn", "1b", 0.5, 0.5, 0.2622], ["Fe", "1b", 0.5, 0.5, 0.7414]], "relaxed_in": "r²SCAN", "starting_structure": "a calculated one from the Alexandria database"}, "ground_state": {"method": "r²SCAN", "program": "dft", "energy_above_hull_meV_per_atom": 61, "magnetic_order": "ferrimagnetic"}, "notes_on_the_results": {"notes": ["By Löwdin's projections, V's d orbitals hold 3.93 electrons, and dxy + dx²−y² − (dxz + dyz)/2 − dz² is −0.02, with z along the axis of Vzz. These counts move charge from anions to cations, so they compare only between sites with like neighbours, and to about 0.03 electron. A positive imbalance makes Vzz more positive, but uneven p orbitals, which aren't counted, often outweigh it.", "At Ti, Mn and Fe, a coarser mesh of k-points may change the gradient by up to a quarter, or by 0.04 × 10²¹ V/m² where it is small."]}, "run_times": {"this_property": ["r²SCAN single point with electric field gradients, 2 runs (4 atoms, spin-polarised): 61 s (7,056 k-points) and 2.0 min (18,772 k-points) on 16 vCPUs (AMD EPYC).", "r²SCAN single point (4 atoms, 3,872 k-points, spin-polarised): 1.9 min on 4 vCPUs (AMD EPYC).", "Together these used 55 vCPU-minutes."]}}